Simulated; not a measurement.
{"formula": "NiPdO3", "space_group": "C2/c", "property": "effective masses", "method": {"name": "r²SCAN+U without spin–orbit coupling or phonons, as the bare bands' conductivity masses, averaged over each edge's carriers at 300 K", "program": "The DFT code and BoltzTraP2 26.3.1"}, "notes": ["A carrier's mass is the harmonic mean over directions.", "The distance to the next band is the least at one k-point, among the states within 0.1 eV of the edge.", "The moments are held in their order, which a real crystal may have lost at 300 K. Another order, even of nearly the same energy, can halve or double a heavy mass.", "These masses can depend strongly on the U, and with the same U two codes differed by a quarter in one of our tests. Real carriers in such a crystal may hop as small polarons, which are left out.", "Coordinates of k are in the reciprocal axes of the conventional cell.", "The remaining notes are on the crystal's structure and ground state.", "In our tests on oxides of divalent Mn or Ni, the gap in r²SCAN with a U was mostly too narrow, by up to 1.8 eV.", "r²SCAN+U can choose the wrong magnetic order, or give one to a crystal that really has none."], "caution": "Some of these results are doubtful; see the notes after them.", "structure": {"cell": {"a": 9.799, "b": 8.723, "c": 5.277, "beta": 94.16}, "sites": [["Ni", "8f", 0.19, 0.0986, 0.2922], ["Pd", "4e", 0, 0.4116, 0.25], ["Pd", "4e", 0, 0.7672, 0.25], ["O", "8f", 0.1057, 0.2539, 0.0851], ["O", "8f", 0.1077, 0.4152, 0.5942], ["O", "8f", 0.134, 0.0889, 0.6284]], "relaxed_in": "r²SCAN+U (U = 2.4 eV on Ni)", "starting_structure": "a calculated one from the Alexandria database"}, "values": {"electron_mass_mₑ": 1.9, "electron_masses_by_direction_mₑ": {"at 2° from a": 1.4, "along b": 1.6, "at 2° from the normal to the ab plane": 4.0}, "electron_density_of_states_mass_mₑ": 4.2, "effective_density_of_conduction_states_at_300_K_per_cm3": 2.1e+20, "conduction_bottom_at": "near k = (0.23, 0, 0.46)", "distance_to_the_next_conduction_band_of_its_spin_eV": 0.04, "hole_mass_mₑ": 5.0, "hole_masses_by_direction_mₑ": {"at 14° from the normal to the bc plane": 3.1, "along b": 5.5, "at 14° from c": 9.5}, "hole_density_of_states_mass_mₑ": 6.0, "effective_density_of_valence_states_at_300_K_per_cm3": 3.7e+20, "valence_top_at": "zone-boundary point k = (1, 0, −0.5)", "distance_to_the_next_valence_band_of_its_spin_eV": 0.08}, "ground_state": {"method": "r²SCAN+U", "program": "dft", "energy_above_hull_meV_per_atom": 151, "magnetic_order": "antiferromagnetic"}, "notes_on_the_results": {"notes": ["The gap of these bands, 0.65 eV, is well under HSE06's, 1.71, but HSE06 can overstate the gaps of such compounds, so either may be the nearer.", "The remaining notes are on the crystal's structure and ground state.", "The crystal lies 151 meV per atom above another structure of this formula, one built by analogy with a form of NiVO₃, in space group R-3."], "on_the_method": {"known_error": "We have no test on magnets or on bands as narrow as its holes', whose masses depend strongly on the functional and the U, and whose real carriers often hop as small polarons."}}, "run_times": {"this_property": ["r²SCAN+U single point with band energies, 6 runs (20 atoms, 180 k-points, spin-polarised): from 14 s (bands at 1 k-point) to 2.3 min (bands at 126 k-points) on 16 vCPUs, summing to 7.4 min.", "BoltzTraP2, band interpolation and Boltzmann transport (20 atoms, 10 bands, 631 irreducible k-points): 12 s on 4 vCPUs (AMD EPYC).", "Together these used 2.0 vCPU-hours."]}}